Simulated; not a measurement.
{"formula": "Zn8TeSe7", "space_group": "F-43m", "property": "phonon-limited carrier mobility", "of": {"carriers": "holes"}, "method": {"name": "Iterated Boltzmann equation with all phonons and electron–phonon matrix elements in PBEsol at the structure given, dipoles and quadrupoles included, on bands that our own script fitted to HSE06's, with spin–orbit coupling in the bands but not in the permittivities", "program": "ABINIT 10.8.3, and our DFT code for HSE06's bands", "known_error": "It leaves out defects, dopants and two-phonon scattering, and in our tests on ten mobilities it gave 0.7 to 3.2 times the measured value, and typically 1.7 times."}, "notes": ["The mobility is the ordered model's. Order can split the bands' edges, and scattering by disorder is left out, so the disordered alloy's may be several times lower.", "The permittivities are PBEsol's, with its gap widened by 1.16 eV, as much as HSE06 widens it between PBEsol's edges. 1/ε∞ − 1/ε₀, together with the polar phonons' energy, sets how strongly those of long wavelength scatter. The polar phonons that scatter most may lie below the highest. At shorter wavelengths the scattering keeps more of PBEsol's own screening.", "The remaining notes are on the crystal's structure and ground state.", "The gap in r²SCAN is typically 20 to 30% too narrow, by our tests.", "With spin–orbit coupling a gap in r²SCAN is usually too narrow, so it needn't be nearer the real one than the gap without."], "values": {"drift_mobility_300K_cm2_per_V_s": 86, "weighted_mobility_300K_cm2_per_V_s": 76, "diffusion_coefficient_300K_cm2_per_s": 2.2, "momentum_relaxation_time_300K_fs": 30, "acoustic_branches_share_of_resistance_to_nearest_5_percent": 5, "conductivity_mass_300K_in_electron_masses": 0.61, "density_of_states_mass_of_all_valleys_300K_in_electron_masses": 0.92, "effective_density_of_states_300K_1e19_per_cm3": 2.2, "modelled_seebeck_coefficient_at_1e18_per_cm3_300K_microvolt_per_K": 440, "modelled_highest_power_factor_300K_microwatt_per_cm_K2": 9.2, "electronic_permittivity": 6.4, "static_permittivity": 9.5, "highest_phonon_energy_meV": 30}, "structure": {"cell": {"a": 11.449}, "sites": [["Zn", "16e", 0.1299, 0.1299, 0.1299], ["Zn", "16e", 0.6247, 0.6247, 0.6247], ["Te", "4a", 0, 0, 0], ["Se", "4b", 0.5, 0.5, 0.5], ["Se", "24g", 0.5005, 0.25, 0.25]], "relaxed_in": "r²SCAN", "starting_structure": "an ordered model of a disordered alloy, made by putting other elements into a structure from the Materials Project or the Crystallography Open Database and relaxing it with the learned potential PET-OMat"}, "ground_state": {"method": "r²SCAN", "program": "our DFT code", "energy_above_hull_meV_per_atom": 13, "magnetic_order": "none"}, "notes_on_the_results": {"notes": ["The holes lie in one valley at Γ. The band nearest the gap holds 92% of the holes, and the next bands hold the rest.", "The Seebeck coefficient and the power factor are from a model with these carriers alone, in which the conductivity is a power of the energy, fitted to the Boltzmann equation's solution. The power factor is the highest within the doping that the model covers, at about 3 × 10¹⁹ per cm³. The model leaves out scattering by dopants, screening by their carriers, and phonon drag. In our tests on 19 samples of seven crystals, within the doping that it covers, the model gave 0.3 to 1.4 times the measured Seebeck coefficients, and typically 0.8 times. It gave 1.2 to 6 times four measured power factors. With a third as many wavevectors the power factor is 22% higher. On that mesh the mobility changes the other way, so the difference comes from the model's fitted exponent or the density-of-states mass.", "With PBEsol's own bands (conductivity mass 0.68 mₑ) and electronic permittivity (7.8), the mobility would be about 1.2 times as high. With a third as many wavevectors for the carriers, the mobility is 7% lower."]}, "run_times": {"this_property": ["ABINIT, PBEsol search for band valleys with its ground state (16 atoms, bands with spin–orbit coupling): 3.0 h on 32 vCPUs (Intel Xeon).", "ABINIT, PBEsol DFPT electron–phonon coupling with its ground state and iterative Boltzmann mobilities (16 atoms, 2×2×2 q-mesh, k-meshes up to 30×30×30 near the band edge, bands with spin–orbit coupling): 18 h on 60 vCPUs (AMD EPYC)."]}}